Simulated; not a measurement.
{"formula": "Ba(OH)2", "space_group": "P2_1/c", "property": "Bader charges", "method": {"name": "r²SCAN, with Bader's analysis of the density", "program": "our DFT code", "known_error": "In our tests on over 100 crystals, our DFT code's and VASP's mean charges of an element differed by 0.01 e in the median, and by about 0.3 e at most, in perchlorates, where our DFT code's match a calculation with all the electrons."}, "notes": ["A Bader charge is not an oxidation state: in a salt it's usually smaller, and in an alloy it also counts how the atoms share the space.", "Our own script averages the atoms' charges, and gives any maximum of the density on a bond between two like atoms of a non-metal or metalloid to those atoms.", "The remaining notes are on the crystal's structure and ground state.", "The gap in r²SCAN is typically 20 to 30% too narrow, by our tests."], "structure": {"cell": {"a": 6.774, "b": 7.875, "c": 11.023, "beta": 122.29}, "sites": [["Ba", "4e", 0.0362, 0.0508, 0.3186], ["Ba", "4e", 0.3551, 0.643, 0.6041], ["O", "4e", 0.1131, 0.1567, 0.105], ["O", "4e", 0.2654, 0.1378, 0.9148], ["O", "4e", 0.2963, 0.5078, 0.1199], ["O", "4e", 0.3101, 0.7017, 0.8394], ["H", "4e", 0.1825, 0.231, 0.6213], ["H", "4e", 0.1979, 0.1485, 0.9741], ["H", "4e", 0.4275, 0.0364, 0.6169], ["H", "4e", 0.457, 0.7408, 0.403]], "relaxed_in": "r²SCAN", "starting_structure": "a measured one, of the deuterated compound, from the Crystallography Open Database"}, "values": {"mean_charges_e": {"Ba": 1.62, "O": -1.36, "H": 0.55}, "mean_basin_volumes_Å3": {"Ba": 24.1, "O": 16.9, "H": 2.2}}, "ground_state": {"method": "r²SCAN", "program": "our DFT code", "energy_above_hull_meV_per_atom": 0, "magnetic_order": "none"}, "run_times": {"this_property": ["Our DFT code, r²SCAN single point with Bader charges (40 atoms, 80 k-points): 17 s on 16 vCPUs (AMD EPYC)."]}}